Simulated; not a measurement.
{"series": "SiClF* → SiCl* + F*, on the clean faces of conductors", "what_changes": "the face", "about": "These values are gathered from the members' own records, and the series may have further members that aren't given here. A pair of members is compared in the methods that have both. The methods disagree on it if two put it in opposite orders, each by more than any stated margin, and it's otherwise too close to tell if one is within that margin. Signs are counted likewise. A percentage is null where the mean size is within the margin. Agreement between methods doesn't show that they're right.", "quantities": [{"quantity": "the reaction's energy, in eV", "methods_and_checks": ["Plane-wave PAW DFT. rev-vdW-DF2 made the structures and vibrations, from starts that learned potentials proposed, and r²SCAN+rVV10, optB88-vdW and RPBE are single points on those structures. optB88-vdW is close kin to rev-vdW-DF2, so their agreement shows little, and RPBE has no dispersion, so it binds large fragments too weakly. A star marks what is adsorbed. Each fragment is alone in its cell on a clean face, where a film that grows is crowded and rough. Energies are electronic, with no zero-point energy unless they say so. Against 9 binding energies of H, O and small molecules on Ru, Rh and Ir, derived from measurements, the mean absolute error was 0.33 eV (29% of the mean size) in rev-vdW-DF2, 0.49 (43%) in r²SCAN+rVV10, 0.33 (29%) in optB88-vdW and 0.29 (25%) in RPBE. In rev-vdW-DF2, all of them were too strong. RPBE's error is mostly that of NH₃ and two alkanes, which it binds too weakly or not at all. In rev-vdW-DF2, 7 differences between them of over 0.2 eV (0.61 on average) were 25% off, and 100% had the right sign. So rev-vdW-DF2 missed our pass mark (0.2 eV and 25%, with differences under 50% off and 85% right in sign). Trends between faces are barely tested. No measured case had a halogen, a precursor or a large ligand, or was on Mo or a compound."], "members": [{"member": "C49-TiSi₂(021)", "rev-vdW-DF2": -0.19, "r²SCAN+rVV10": -0.17, "optB88-vdW": -0.1, "RPBE": -0.09}, {"member": "C54-TiSi₂(111)", "rev-vdW-DF2": 0.3, "r²SCAN+rVV10": 0.41, "optB88-vdW": 0.37, "RPBE": 0.26}, {"member": "C54-TiSi₂(131)", "rev-vdW-DF2": -0.26, "r²SCAN+rVV10": -0.2, "optB88-vdW": -0.29, "RPBE": -0.46}, {"member": "CoSi(100)", "rev-vdW-DF2": 0.24, "r²SCAN+rVV10": 0.34, "optB88-vdW": 0.21, "RPBE": 0.23}, {"member": "CoSi₂(110)", "rev-vdW-DF2": -0.24, "r²SCAN+rVV10": -0.37, "optB88-vdW": -0.12, "RPBE": -0.28}, {"member": "CoSi₂(111)", "rev-vdW-DF2": 0.21, "r²SCAN+rVV10": 0.04, "optB88-vdW": 0.33, "RPBE": 0.04}, {"member": "CsCl-type RuSi(110)", "rev-vdW-DF2": 0.7, "r²SCAN+rVV10": 0.76, "optB88-vdW": 0.62, "RPBE": 0.62}, {"member": "HfSi(210)", "rev-vdW-DF2": -0.23, "r²SCAN+rVV10": -0.11, "optB88-vdW": -0.29, "RPBE": -0.21}, {"member": "IrSi(011)", "rev-vdW-DF2": 0.06, "r²SCAN+rVV10": 0.09, "optB88-vdW": 0.1, "RPBE": -0.12}, {"member": "MnP-type RhSi(011)", "rev-vdW-DF2": 0.04, "r²SCAN+rVV10": 0.08, "optB88-vdW": 0.04, "RPBE": -0.19}, {"member": "Mo₃Si(110)", "rev-vdW-DF2": 0.15, "r²SCAN+rVV10": 0.14, "optB88-vdW": 0.17, "RPBE": -0.05}, {"member": "Mo₅Si₃(110)", "rev-vdW-DF2": 0.39, "r²SCAN+rVV10": 0.38, "optB88-vdW": 0.42, "RPBE": 0.35}, {"member": "NbSi₂(10-12)", "rev-vdW-DF2": -0.39, "r²SCAN+rVV10": -0.47, "optB88-vdW": -0.3, "RPBE": -0.24}, {"member": "NiSi(010)", "rev-vdW-DF2": -0.3, "r²SCAN+rVV10": -0.28, "optB88-vdW": -0.27, "RPBE": -0.41}, {"member": "NiSi(111)", "rev-vdW-DF2": -0.76, "r²SCAN+rVV10": -0.97, "optB88-vdW": -0.66, "RPBE": -0.73}, {"member": "NiSi₂(111)", "rev-vdW-DF2": -0.16, "r²SCAN+rVV10": -0.21, "optB88-vdW": -0.14, "RPBE": -0.16}, {"member": "PtSi(011)", "rev-vdW-DF2": -0.4, "r²SCAN+rVV10": -0.5, "optB88-vdW": -0.35, "RPBE": -0.42}, {"member": "TaSi₂(10-12)", "rev-vdW-DF2": -0.29, "r²SCAN+rVV10": -0.28, "optB88-vdW": -0.21, "RPBE": -0.27}, {"member": "Ti₅Si₃(0001)", "note": "SiClF* has no spin in r²SCAN+rVV10, which would make the slab a stronger magnet. Its energy includes rev-vdW-DF2's change with spin less the clean slab's, of -0.01 eV. SiClF* had the program's warning on its electronic state: unconfirmed state. F* has no spin in r²SCAN+rVV10, which would make the slab a stronger magnet. Its energy includes rev-vdW-DF2's change with spin less the clean slab's, of -0.04 eV. F* had the program's warning on its electronic state: changed order, unconfirmed state. SiCl* has no spin in r²SCAN+rVV10, which would make the slab a stronger magnet. Its energy includes rev-vdW-DF2's change with spin less the clean slab's, of -0.01 eV. SiCl* had the program's warning on its electronic state: unconfirmed state.", "rev-vdW-DF2": -0.66, "r²SCAN+rVV10": -0.66, "optB88-vdW": -0.63, "RPBE": -0.47}, {"member": "ZrSi₂(021)", "rev-vdW-DF2": -0.33, "r²SCAN+rVV10": -0.33, "optB88-vdW": -0.26, "RPBE": -0.28}, {"member": "hexagonal MoSi₂(10-11)", "rev-vdW-DF2": -0.05, "r²SCAN+rVV10": -0.07, "optB88-vdW": 0.03, "RPBE": -0.08}, {"member": "tetragonal MoSi₂(110)", "rev-vdW-DF2": 0.36, "r²SCAN+rVV10": 0.41, "optB88-vdW": 0.34, "RPBE": 0.21}, {"member": "tetragonal MoSi₂(112)", "note": "SiCl* moves distant atoms of the slab by up to 0.44 Å, so its energy may include a change of the face itself.", "rev-vdW-DF2": -0.22, "r²SCAN+rVV10": -0.26, "optB88-vdW": -0.13, "RPBE": -0.29}, {"member": "tetragonal WSi₂(112)", "rev-vdW-DF2": -0.22, "r²SCAN+rVV10": -0.25, "optB88-vdW": -0.2, "RPBE": -0.3}, {"member": "δ-Ni₂Si(100)", "rev-vdW-DF2": 0.63, "r²SCAN+rVV10": 0.86, "optB88-vdW": 0.55, "RPBE": 0.34}], "agreement": {"margin": 0.05, "all methods but RPBE": {"on_each_member's_sign": {"agree": 22, "disagree": 0, "too_close_to_tell": 3}, "on_each_pair's_order": {"agree": 241, "disagree": 15, "too_close_to_tell": 44}}, "all methods": {"on_each_member's_sign": {"agree": 20, "disagree": 2, "too_close_to_tell": 3}, "on_each_pair's_order": {"agree": 218, "disagree": 21, "too_close_to_tell": 61}}, "r²SCAN+rVV10 against rev-vdW-DF2": {"on_each_member's_sign": {"agree": 22, "disagree": 0, "too_close_to_tell": 3}, "on_each_pair's_order": {"agree": 255, "disagree": 4, "too_close_to_tell": 41}, "mean_difference": 0.0, "mean_absolute_difference_as_percent_of_the_mean_size": 21.9, "mean_absolute_difference_in_changes_between_members_as_percent_of_their_mean_size": 25.2}, "optB88-vdW against rev-vdW-DF2": {"on_each_member's_sign": {"agree": 23, "disagree": 0, "too_close_to_tell": 2}, "on_each_pair's_order": {"agree": 257, "disagree": 1, "too_close_to_tell": 42}, "mean_difference": 0.034, "mean_absolute_difference_as_percent_of_the_mean_size": 18.6, "mean_absolute_difference_in_changes_between_members_as_percent_of_their_mean_size": 16.3}, "RPBE against rev-vdW-DF2": {"on_each_member's_sign": {"agree": 20, "disagree": 1, "too_close_to_tell": 4}, "on_each_pair's_order": {"agree": 241, "disagree": 6, "too_close_to_tell": 53}, "mean_difference": -0.0552, "mean_absolute_difference_as_percent_of_the_mean_size": 32.1, "mean_absolute_difference_in_changes_between_members_as_percent_of_their_mean_size": 32.4}}}, {"quantity": "the barrier, as the rise from the reactants to the highest of them, the top and the products, in eV", "methods_and_checks": ["Plane-wave PAW DFT. rev-vdW-DF2 made the structures and vibrations, from starts that learned potentials proposed, and r²SCAN+rVV10, optB88-vdW and RPBE are single points on those structures. optB88-vdW is close kin to rev-vdW-DF2, so their agreement shows little, and RPBE has no dispersion, so it binds large fragments too weakly. A star marks what is adsorbed. Each fragment is alone in its cell on a clean face, where a film that grows is crowded and rough. Energies are electronic, with no zero-point energy unless they say so. Against 15 barriers of small molecules on Ru, Rh, Ir and NiAl, derived from measurements (three are those of functionals that match molecular beams, one of them RPBE), the mean absolute error was 0.41 eV (46% of the mean size) in rev-vdW-DF2, 0.50 (55%) in r²SCAN+rVV10, 0.35 (39%) in optB88-vdW and 0.16 (18%) in RPBE. On average rev-vdW-DF2 put the 7 from the gas 0.56 eV (77%) too low, the 5 splittings on the surface 0.29 eV (31%) too low and the 3 recombinations 0.28 eV (22%) too high. In rev-vdW-DF2, 29 differences between them of over 0.2 eV (0.87 on average) were 58% off, and 86% had the right sign. So rev-vdW-DF2 missed our pass mark (0.2 eV and 25%, with differences under 50% off and 85% right in sign). RPBE met it. Trends between faces are barely tested. No measured case had a halogen, a precursor or a large ligand, or was on Mo or a silicide."], "members": [{"member": "C49-TiSi₂(021)", "rev-vdW-DF2": 0.84, "r²SCAN+rVV10": 1.02, "optB88-vdW": 0.86, "RPBE": 0.88}, {"member": "C54-TiSi₂(111)", "rev-vdW-DF2": 0.85, "r²SCAN+rVV10": 0.97, "optB88-vdW": 0.86, "RPBE": 0.8}, {"member": "C54-TiSi₂(131)", "rev-vdW-DF2": 0.17, "r²SCAN+rVV10": 0.24, "optB88-vdW": 0.16, "RPBE": 0.16}, {"member": "CoSi(100)", "rev-vdW-DF2": 0.66, "r²SCAN+rVV10": 0.71, "optB88-vdW": 0.65, "RPBE": 0.6}, {"member": "CoSi₂(110)", "rev-vdW-DF2": 0.65, "r²SCAN+rVV10": 0.73, "optB88-vdW": 0.7, "RPBE": 0.69}, {"member": "CoSi₂(111)", "rev-vdW-DF2": 0.93, "r²SCAN+rVV10": 1.01, "optB88-vdW": 0.94, "RPBE": 0.96}, {"member": "CsCl-type RuSi(110)", "rev-vdW-DF2": 0.76, "r²SCAN+rVV10": 0.86, "optB88-vdW": 0.7, "RPBE": 0.76}, {"member": "HfSi(210)", "rev-vdW-DF2": 0.39, "r²SCAN+rVV10": 0.61, "optB88-vdW": 0.36, "RPBE": 0.56}, {"member": "IrSi(011)", "rev-vdW-DF2": 0.41, "r²SCAN+rVV10": 0.48, "optB88-vdW": 0.41, "RPBE": 0.4}, {"member": "MnP-type RhSi(011)", "rev-vdW-DF2": 0.45, "r²SCAN+rVV10": 0.53, "optB88-vdW": 0.45, "RPBE": 0.45}, {"member": "Mo₃Si(110)", "rev-vdW-DF2": 0.69, "r²SCAN+rVV10": 0.72, "optB88-vdW": 0.71, "RPBE": 0.56}, {"member": "Mo₅Si₃(110)", "rev-vdW-DF2": 0.85, "r²SCAN+rVV10": 0.94, "optB88-vdW": 0.87, "RPBE": 0.91}, {"member": "NbSi₂(10-12)", "note": "The top moves an atom of the slab by 1.0 Å, so it doesn't simply lie on the face as that was cut.", "rev-vdW-DF2": 0.42, "r²SCAN+rVV10": 0.51, "optB88-vdW": 0.44, "RPBE": 0.61}, {"member": "NiSi(010)", "rev-vdW-DF2": 0.38, "r²SCAN+rVV10": 0.48, "optB88-vdW": 0.39, "RPBE": 0.33}, {"member": "NiSi(111)", "note": "The top moves an atom of the slab by 0.87 Å, so it doesn't simply lie on the face as that was cut.", "rev-vdW-DF2": 0.44, "r²SCAN+rVV10": 0.34, "optB88-vdW": 0.52, "RPBE": 0.59}, {"member": "NiSi₂(111)", "rev-vdW-DF2": 0.63, "r²SCAN+rVV10": 0.6, "optB88-vdW": 0.68, "RPBE": 0.68}, {"member": "PtSi(011)", "rev-vdW-DF2": 0.63, "r²SCAN+rVV10": 0.64, "optB88-vdW": 0.68, "RPBE": 0.76}, {"member": "TaSi₂(10-12)", "note": "The top moves an atom of the slab by 1.02 Å, so it doesn't simply lie on the face as that was cut.", "rev-vdW-DF2": 0.35, "r²SCAN+rVV10": 0.41, "optB88-vdW": 0.38, "RPBE": 0.54}, {"member": "Ti₅Si₃(0001)", "note": "SiClF* has no spin in r²SCAN+rVV10, which would make the slab a stronger magnet. Its energy includes rev-vdW-DF2's change with spin less the clean slab's, of -0.01 eV. SiClF* had the program's warning on its electronic state: unconfirmed state. F* has no spin in r²SCAN+rVV10, which would make the slab a stronger magnet. Its energy includes rev-vdW-DF2's change with spin less the clean slab's, of -0.04 eV. F* had the program's warning on its electronic state: changed order, unconfirmed state. SiCl* has no spin in r²SCAN+rVV10, which would make the slab a stronger magnet. Its energy includes rev-vdW-DF2's change with spin less the clean slab's, of -0.01 eV. SiCl* had the program's warning on its electronic state: unconfirmed state. The top has no spin in r²SCAN+rVV10, which would make the slab a stronger magnet. Its energy includes rev-vdW-DF2's change with spin less the clean slab's, of -0.01 eV. The top had the program's warning on its electronic state: unconfirmed state. ", "rev-vdW-DF2": 0.35, "r²SCAN+rVV10": 0.45, "optB88-vdW": 0.35, "RPBE": 0.34}, {"member": "ZrSi₂(021)", "rev-vdW-DF2": 0.58, "r²SCAN+rVV10": 0.77, "optB88-vdW": 0.62, "RPBE": 0.67}, {"member": "hexagonal MoSi₂(10-11)", "rev-vdW-DF2": 0.31, "r²SCAN+rVV10": 0.37, "optB88-vdW": 0.42, "RPBE": 0.39}, {"member": "tetragonal MoSi₂(110)", "rev-vdW-DF2": 0.91, "r²SCAN+rVV10": 0.97, "optB88-vdW": 0.88, "RPBE": 0.83}, {"member": "tetragonal MoSi₂(112)", "note": "SiCl* moves distant atoms of the slab by up to 0.44 Å, so its energy may include a change of the face itself. On a rigid slab the saddle has no imaginary mode, so its lowest one is left out of the rates. The top moves distant atoms of the slab by up to 0.5 Å, so its energy may include a change of the face itself.", "rev-vdW-DF2": 0.68, "r²SCAN+rVV10": 0.73, "optB88-vdW": 0.76, "RPBE": 0.8}, {"member": "tetragonal WSi₂(112)", "rev-vdW-DF2": 0.74, "r²SCAN+rVV10": 0.87, "optB88-vdW": 0.78, "RPBE": 0.77}, {"member": "δ-Ni₂Si(100)", "rev-vdW-DF2": 1.04, "r²SCAN+rVV10": 1.18, "optB88-vdW": 1.0, "RPBE": 1.0}], "agreement": {"margin": 0.05, "all methods but RPBE": {"on_each_member's_sign": {"agree": 25, "disagree": 0}, "on_each_pair's_order": {"agree": 227, "disagree": 15, "too_close_to_tell": 58}}, "all methods": {"on_each_member's_sign": {"agree": 25, "disagree": 0}, "on_each_pair's_order": {"agree": 211, "disagree": 26, "too_close_to_tell": 63}}, "r²SCAN+rVV10 against rev-vdW-DF2": {"on_each_member's_sign": {"agree": 25, "disagree": 0}, "on_each_pair's_order": {"agree": 242, "disagree": 5, "too_close_to_tell": 53}, "mean_difference": 0.0812, "mean_absolute_difference_as_percent_of_the_mean_size": 15.2, "mean_absolute_difference_in_changes_between_members_as_percent_of_their_mean_size": 27.1}, "optB88-vdW against rev-vdW-DF2": {"on_each_member's_sign": {"agree": 25, "disagree": 0}, "on_each_pair's_order": {"agree": 241, "disagree": 2, "too_close_to_tell": 57}, "mean_difference": 0.0184, "mean_absolute_difference_as_percent_of_the_mean_size": 5.4, "mean_absolute_difference_in_changes_between_members_as_percent_of_their_mean_size": 16.8}, "RPBE against rev-vdW-DF2": {"on_each_member's_sign": {"agree": 25, "disagree": 0}, "on_each_pair's_order": {"agree": 228, "disagree": 9, "too_close_to_tell": 63}, "mean_difference": 0.0372, "mean_absolute_difference_as_percent_of_the_mean_size": 12.0, "mean_absolute_difference_in_changes_between_members_as_percent_of_their_mean_size": 37.8}}}]}